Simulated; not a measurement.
{"formula": "Cu2CdSiSe4", "space_group": "Pmn2_1", "property": "point defect", "of": {"defect": "Se vacancy", "site": ["Se", "4b", 0.2277, 0.1572, 0.635]}, "method": {"name": "HSE06 supercell at one k-point, with the atoms held where r²SCAN left them after a search in PBEsol, and corrected for its size", "program": "VASP 6.6.1, with our DFT code for the band gap and the permittivities, and pydefect 0.10.1 for the correction", "known_error": "Seven anion vacancies' levels were 0.5 eV from measured ones on average."}, "notes": ["Only the nearest neighbours are listed, so longer bonds may be left out.", "The remaining notes are on the crystal's structure and ground state.", "r²SCAN puts Cu's and Ag's filled d levels too high, so such a compound's gap is typically 0.6 to 1.1 eV too narrow, and can close."], "caution": "Some of these results are doubtful; see the notes after them.", "values": {"host_band_gap_eV": 1.57, "stable_charges": [2, 0, -2], "further_charges_may_be_stable": true, "transition_levels": [{"charges": "+2/0", "above_valence_band_eV": 0.25, "below_conduction_band_eV": 1.32}, {"charges": "0/-2", "above_valence_band_eV": 1.56, "below_conduction_band_eV": 0.01}]}, "structure": {"cell": {"a": 8.016, "b": 6.809, "c": 6.569}, "sites": [["Cu", "4b", 0.2521, 0.1755, 0], ["Cd", "2a", 0, 0.6514, 0.0052], ["Si", "2a", 0, 0.3218, 0.5073], ["Se", "2a", 0, 0.2924, 0.1576], ["Se", "2a", 0, 0.6474, 0.6003], ["Se", "4b", 0.2277, 0.1572, 0.635]], "relaxed_in": "r²SCAN", "starting_structure": "a calculated one from the Materials Project"}, "ground_state": {"method": "r²SCAN", "program": "our DFT code", "energy_above_hull_meV_per_atom": 0, "magnetic_order": "none"}, "notes_on_the_results": {"notes": ["Charges from +2 to −2 were calculated, in a supercell of 48 atoms whose images lie 9.5 Å apart. There, at one mean-value k-point, away from Γ, VASP relaxed 16 defect structures with PBEsol, and then, with r²SCAN, the best at each charge that the defect held. A relaxation stops, often at its first step in the second functional, once it is predicted to gain under 4 meV more in the first or 8 meV in the second, and that gain is counted. One that runs out of steps may have up to 50 meV left. The size correction (after Kumagai and Oba) uses a static permittivity of 10.0 to 11.0 by axis. Of three sites it is on the one that is lowest at a charge of +2, by 0.24 and 0.60 eV in PBEsol. Its other charges were started only there, and on another site its levels may differ.", "VASP then ran HSE06 on five of the defect's structures and on the perfect cell, with the atoms held. Those are the states that were stable in r²SCAN or might become so, and the hybrid hasn't tested any other charge. The valence-band top is the perfect cell's highest level, moved by r²SCAN's step from its k-point to the true top, and the gap of 1.6 eV is HSE06's by our DFT code.", "As the Fermi level rises through the gap, the defect's charge goes from +2 to 0, then −2. (+2/0) lies 0.25 eV above the valence-band top and 1.32 eV below the conduction-band bottom. It takes more than one electron at once (negative U), and there the charge +1 lies 0.27 eV higher. (0/−2) lies 1.56 eV above the valence-band top and 0.01 eV below the conduction-band bottom. It takes more than one electron at once, but there the charge −1 lies 0.06 eV higher, so near that a negative U isn't shown.", "Counting from the valence-band top, the study from r²SCAN's energies, in the same gap, has (+2/0) at 0.28 eV; (0/−1) at 1.40 eV; (−1/−2) at 1.48 eV.", "At a charge of +2, one Si atom nearby moves 1.1 Å away from the site, and then has 3 Se at 2.24 to 2.27 Å and 1 Cu at 2.56 Å. At a charge of 0, one Cd atom nearby moves 1.0 Å towards the site, and then has 1 Si at 2.72 Å and 3 Se at 2.75 to 3.24 Å. At a charge of −2, one Cu atom nearby moves 1.7 Å towards the site, and then has 1 Si at 2.24 Å, 1 Cu at 2.41 Å and 1 Cd at 2.56 Å, while one other Cu atom moves 1.2 Å.", "That near the valence-band top, and at so high a charge, (+2/0) may not lie in the gap at all, given the error of the correction for the cell's size. That near the conduction-band bottom, and at so high a charge, (0/−2) may not lie in the gap at all, given the error of the correction for the cell's size."]}, "run_times": {"this_property": ["Our DFT code, r²SCAN single point (16 atoms, 36 k-points): 22 s on 4 vCPUs (AMD EPYC).", "Our DFT code, HSE06 single point with band energies (16 atoms, 54 k-points, bands at 1 k-point): 3.5 min on 16 vCPUs (AMD EPYC).", "Our DFT code, r²SCAN single point with band energies (16 atoms, 54 k-points, bands at 4 k-points): 33 s on 4 vCPUs (AMD EPYC).", "Our DFT code, r²SCAN DFPT Γ-point phonons, permittivity and Born charges with their ground state (16 atoms, 120 k-points, further k-points of its own for the field's response): 5.0 min on 16 vCPUs (AMD EPYC).", "pydefect, finite-size charge corrections, 21 runs: 2 to 3 s each on 4 vCPUs, summing to 43 s.", "Its runs, timed or not, include those on the perfect crystal, and the semilocal search for the defect's structures."]}}